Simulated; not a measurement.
{"formula": "Pu2Br3F", "space_group": "C2/m", "property": "Bader charges", "method": {"name": "r²SCAN+U (U = 1 eV on Pu), with Bader's analysis of the density", "program": "our DFT code", "known_error": "In our tests on over 100 crystals, our DFT code's and VASP's mean charges of an element differed by 0.01 e in the median, and by about 0.3 e at most, in perchlorates, where our DFT code's match a calculation with all the electrons."}, "notes": ["A Bader charge is not an oxidation state: in a salt it's usually smaller, and in an alloy it also counts how the atoms share the space.", "Our own script averages the atoms' charges, and gives any maximum of the density on a bond between two like atoms of a non-metal or metalloid to those atoms.", "The values leave out spin–orbit coupling.", "The remaining notes are on the crystal's structure and ground state.", "With spin–orbit coupling a gap in r²SCAN+U is usually too narrow, so it needn't be nearer the real one than the gap without.", "r²SCAN+U can choose the wrong magnetic order, or give one to a crystal that really has none."], "caution": "The crystal's structure or ground state is in some doubt; see the notes after the results.", "structure": {"cell": {"a": 14.956, "b": 4.388, "c": 11.82, "beta": 116.8}, "sites": [["Pu", "4i", 0.1437, 0, -0.0281], ["Pu", "4i", 0.2447, 0, 0.6791], ["Br", "4i", 0.0844, 0, 0.1886], ["Br", "4i", 0.366, 0, 0.2198], ["Br", "4i", 0.359, 0, 0.517], ["F", "4i", 0.3004, 0, 0.9197]], "relaxed_in": "r²SCAN+U (U = 1 eV on Pu)", "starting_structure": "a calculated one from the Alexandria database"}, "values": {"mean_charges_e": {"Pu": 1.55, "Br": -0.75, "F": -0.85}, "mean_basin_volumes_Å3": {"Pu": 23.8, "Br": 36.2, "F": 12.9}}, "ground_state": {"method": "r²SCAN+U", "program": "our DFT code", "energy_above_hull_meV_per_atom": 22, "magnetic_order": "ferromagnetic"}, "notes_on_the_results": {"notes": ["The basins leave out 2% of the cell, where the density is under 0.001 electrons per bohr³.", "The remaining notes are on the crystal's structure and ground state.", "The crystal's relaxation moved far from the starting structure.", "The lowest calculated mixture of competing phases rests on the fitted energy of Pu, with which that metal's compounds can be off by 1 eV for each of its atoms. Alloys and other metal-rich compounds of Pu are left out in r²SCAN+U, and one of them might lower the mixture.", "The ground state's moments on plutonium are the spins alone, without the orbital moments that spin–orbit coupling brings. The real moments on plutonium, and their order, may be quite different, or they may vanish."]}, "run_times": {"this_property": ["Our DFT code, r²SCAN+U single point with Bader charges (12 atoms, 120 k-points, spin-polarised): 34 s on 16 vCPUs (AMD EPYC)."]}}